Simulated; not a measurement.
{"material": "monolayer ZrS₂ on Sb(0001)", "family": "contacts to monolayer semiconductors", "design": {"channel": "ZrS2", "contact": "Sb", "face": null}, "system": "monolayer ZrS₂ on Sb(0001)", "channel": "ZrS₂", "contact": "Sb", "contact_structure": "arsenic type", "contact_face": "(0001)", "method": "One unstrained sheet on a slab of the contact, relaxed in r²SCAN+rVV10 by our DFT code, with 0.1 eV of Gaussian smearing, from a structure that the learned potential PET-MAD had chosen and relaxed. The Fermi level and the electrostatic potential are from r²SCAN+rVV10 single points in our DFT code. The work of separation is from r²SCAN+rVV10 single points on the whole and its two parts, in our DFT code. The free sheet's HSE06 band edges, from our DFT code, with corrections for spin–orbit coupling and the k-mesh from r²SCAN+rVV10 in VASP 6.6.1 (our patched build), are placed by the electrostatic potential at the sheet's innermost atoms. The values are the cells' weighted mean. The sheet can shift the work function even of this contact's underside, so that is taken from a single point on each bare slab, with the contact's atoms left in place, in r²SCAN+rVV10 in our DFT code. The change in the vacuum level is counted from that bare underside too, so it includes any change that the sheet makes by moving the contact's top atoms.", "check_against_measurements": {"summary": "Against published spectra of 18 monolayers on clean conductors (such as those of Bruix et al.), hole barriers were 0.20 eV off (root mean square, and 0.64 at worst), and the change from one channel to another 0.13 eV off, while three monolayer transistors' electron barriers (Xing et al. and Liu et al.) were 0.16 to 0.63 eV under the calculated ones. The change from one contact to another is much less sure: in those spectra it was 0.23 eV off, no better than predicting no change (0.20), and in devices, mostly of thicker flakes that were calculated as one sheet, it was 0.34 eV off against 0.42, a gain that rests on one laboratory's series, with only 5 of 14 large calculated changes measured at half their size or more. One more measured contact gave no result, as its relaxation didn't settle. A later comparison, with one spectrum each of MoSSe, WSSe, PtTe₂, phosphorene, arsenene and PbI₂ (such as that of Sakano et al.), was worse: their hole barriers were 0.38 eV off (0.73 for phosphorene), and a change of channel 0.41 eV, against 0.73 for predicting none. Beyond those, only the dichalcogenides of Mo and W, PtSe₂, InSe and GaSe were compared. The other properties, the metallic compounds and most of the other contacts weren't.", "properties": {"electron barrier": {"bar": "missed, with an error of 0.23 eV in a change of contact in spectra, against 0.20 for predicting no change, though it met the bar in devices and, over all the spectra, for a change of channel", "least_change_taken_as_resolved": "0.45 eV"}, "hole barrier": {"bar": "missed, with an error of 0.23 eV in a change of contact in spectra, against 0.20 for predicting no change, though it met the bar in devices and, over all the spectra, for a change of channel", "least_change_taken_as_resolved": "0.45 eV"}}, "failed": {"a barrier's change between two contacts, against spectra": "an error in a change of 0.23 eV, against a bar of 0.40 and 0.20 for predicting no change, though it beat that against devices"}}, "limits": "This is an ideal, clean and static contact to an undoped sheet, unlike a metal that is evaporated straight onto one. The free sheet's edges are moved rigidly, which leaves out the contact's screening of the gap and the mixing of their states. Barriers read from transistors can be far lower. Only pure Fe, Co and Ni have spin, and no charge density wave is looked for, though a contact's free top layer can relax into one. A thin slab's work function and the change in its vacuum level swing with its thickness, and the sheet can settle differently on each slab. Here the two slabs' changes are 0.05 eV apart (1.2% of the work function).", "definitions": "The electron barrier is the sheet's conduction edge less the Fermi level, and the hole barrier the Fermi level less its valence edge. The spacing is between the two facing planes of atoms. The work of separation parts the two without letting either relax.", "free_sheet": {"structure": "1T", "lattice_A": [3.678, 3.678], "ionisation_energy_eV": 7.059, "electron_affinity_eV": 5.073}, "values": {"electron_barrier_eV": 0.25, "hole_barrier_eV": 1.736, "work_function_of_slab_underside_eV": 4.071, "vacuum_level_change_on_adding_sheet_eV": 1.205, "rigid_work_of_separation_J_per_m2": 0.283, "spacing_between_outer_planes_A": 3.268}, "cells": [{"contact_thickness": "6 planes", "contact_strains": [-0.0186, -0.0186], "area_A2": 46.86, "weight": 0.5, "values": {"electron_barrier_eV": 0.251, "hole_barrier_eV": 1.735, "work_function_of_slab_underside_eV": 4.045, "vacuum_level_change_on_adding_sheet_eV": 1.231, "rigid_work_of_separation_J_per_m2": 0.281, "spacing_between_outer_planes_A": 3.257}, "largest_force_eV_per_A": 0.006, "structure_from_learned_potential": {"cell_A": [[7.356, 0.0, 0.0], [-3.678, 6.371, 0.0], [0.0, 0.0, 29.538]], "symbols": ["Zr", "S", "S", "Zr", "S", "S", "Zr", "S", "S", "Zr", "S", "S", "Sb", "Sb", "Sb", "Sb", "Sb", "Sb", "Sb", "Sb", "Sb", "Sb", "Sb", "Sb", "Sb", "Sb", "Sb", "Sb", "Sb", "Sb"], "positions_A": [[3.448, 3.214, 21.106], [3.449, 5.333, 22.536], [5.286, 4.271, 19.634], [1.608, 6.39, 21.115], [1.606, 8.521, 22.532], [3.444, 7.467, 19.657], [7.124, 3.206, 21.111], [7.126, 5.329, 22.538], [8.973, 4.27, 19.638], [5.29, 6.39, 21.113], [5.289, 8.522, 22.531], [7.123, 7.443, 19.658], [0.017, -0.037, 16.495], [3.7, 2.153, 16.476], [-0.032, 4.251, 16.508], [1.22, 2.125, 14.977], [4.916, 4.25, 14.894], [1.23, 6.36, 14.967], [2.452, 4.247, 12.549], [-1.226, 6.371, 12.549], [6.13, 2.124, 12.549], [3.678, 6.371, 11.006], [3.678, 2.124, 11.006], [0.0, 4.247, 11.006], [1.226, 2.124, 8.542], [4.904, 4.247, 8.542], [1.226, 6.371, 8.542], [2.452, 4.247, 7.0], [-1.226, 6.371, 7.0], [6.13, 2.124, 7.0]]}, "structure_after_dft": {"cell_A": [[7.356, 0.0, 0.0], [-3.678, 6.371, 0.0], [0.0, 0.0, 29.538]], "symbols": ["Zr", "S", "S", "Zr", "S", "S", "Zr", "S", "S", "Zr", "S", "S", "Sb", "Sb", "Sb", "Sb", "Sb", "Sb", "Sb", "Sb", "Sb", "Sb", "Sb", "Sb", "Sb", "Sb", "Sb", "Sb", "Sb", "Sb"], "positions_A": [[3.446, 3.209, 21.145], [3.442, 5.33, 22.583], [5.278, 4.275, 19.672], [1.606, 6.394, 21.141], [1.606, 8.522, 22.578], [3.443, 7.467, 19.692], [7.121, 3.216, 21.144], [7.123, 5.332, 22.583], [8.971, 4.274, 19.675], [5.281, 6.393, 21.151], [5.282, 8.523, 22.578], [7.118, 7.442, 19.694], [0.016, -0.044, 16.423], [3.704, 2.162, 16.418], [-0.034, 4.253, 16.438], [1.223, 2.124, 14.909], [4.917, 4.248, 14.816], [1.225, 6.369, 14.898], [2.452, 4.247, 12.501], [-1.226, 6.371, 12.501], [6.13, 2.124, 12.501], [3.678, 6.371, 10.966], [3.678, 2.124, 10.966], [0.0, 4.247, 10.966], [1.226, 2.124, 8.587], [4.904, 4.247, 8.587], [1.226, 6.371, 8.587], [2.452, 4.247, 7.038], [-1.226, 6.371, 7.038], [6.13, 2.124, 7.038]]}}, {"contact_thickness": "8 planes", "contact_strains": [-0.0186, -0.0186], "area_A2": 46.86, "weight": 0.5, "values": {"electron_barrier_eV": 0.25, "hole_barrier_eV": 1.736, "work_function_of_slab_underside_eV": 4.096, "vacuum_level_change_on_adding_sheet_eV": 1.18, "rigid_work_of_separation_J_per_m2": 0.284, "spacing_between_outer_planes_A": 3.279}, "largest_force_eV_per_A": 0.007, "structure_from_learned_potential": {"cell_A": [[7.356, 0.0, 0.0], [-3.678, 6.371, 0.0], [0.0, 0.0, 33.541]], "symbols": ["Zr", "S", "S", "Zr", "S", "S", "Zr", "S", "S", "Zr", "S", "S", "Sb", "Sb", "Sb", "Sb", "Sb", "Sb", "Sb", "Sb", "Sb", "Sb", "Sb", "Sb", "Sb", "Sb", "Sb", "Sb", "Sb", "Sb", "Sb", "Sb", "Sb", "Sb", "Sb", "Sb"], "positions_A": [[-0.37, 0.988, 25.11], [-0.373, 3.111, 26.538], [1.466, 2.053, 23.638], [-2.21, 4.173, 25.118], [-2.212, 6.302, 26.537], [-0.379, 5.252, 23.661], [3.304, 0.993, 25.115], [3.305, 3.116, 26.541], [5.158, 2.052, 23.646], [1.465, 4.17, 25.117], [1.468, 6.302, 26.534], [3.299, 5.221, 23.657], [0.021, 0.025, 20.487], [3.648, 2.124, 20.501], [0.016, 4.207, 20.486], [1.235, 2.116, 18.892], [4.904, 4.239, 18.961], [1.226, 6.368, 18.97], [2.452, 4.247, 16.553], [-1.226, 6.371, 16.553], [6.13, 2.124, 16.553], [3.678, 6.371, 15.01], [3.678, 2.124, 15.01], [0.0, 4.247, 15.01], [1.226, 2.124, 12.521], [4.904, 4.247, 12.521], [1.226, 6.371, 12.521], [2.452, 4.247, 10.979], [-1.226, 6.371, 10.979], [6.13, 2.124, 10.979], [3.678, 6.371, 8.544], [3.678, 2.124, 8.544], [0.0, 4.247, 8.544], [1.226, 2.124, 7.0], [4.904, 4.247, 7.0], [1.226, 6.371, 7.0]]}, "structure_after_dft": {"cell_A": [[7.356, 0.0, 0.0], [-3.678, 6.371, 0.0], [0.0, 0.0, 33.541]], "symbols": ["Zr", "S", "S", "Zr", "S", "S", "Zr", "S", "S", "Zr", "S", "S", "Sb", "Sb", "Sb", "Sb", "Sb", "Sb", "Sb", "Sb", "Sb", "Sb", "Sb", "Sb", "Sb", "Sb", "Sb", "Sb", "Sb", "Sb", "Sb", "Sb", "Sb", "Sb", "Sb", "Sb"], "positions_A": [[-0.371, 0.991, 25.13], [-0.374, 3.112, 26.568], [1.464, 2.056, 23.658], [-2.212, 4.176, 25.126], [-2.212, 6.303, 26.565], [-0.376, 5.249, 23.68], [3.303, 0.997, 25.131], [3.305, 3.114, 26.569], [5.154, 2.054, 23.666], [1.464, 4.175, 25.135], [1.466, 6.304, 26.565], [3.3, 5.226, 23.676], [0.027, 0.039, 20.389], [3.637, 2.131, 20.4], [0.017, 4.202, 20.384], [1.234, 2.122, 18.776], [4.901, 4.247, 18.864], [1.224, 6.374, 18.878], [2.452, 4.247, 16.452], [-1.226, 6.371, 16.452], [6.13, 2.124, 16.452], [3.678, 6.371, 14.915], [3.678, 2.124, 14.915], [0.0, 4.247, 14.915], [1.226, 2.124, 12.572], [4.904, 4.247, 12.572], [1.226, 6.371, 12.572], [2.452, 4.247, 11.034], [-1.226, 6.371, 11.034], [6.13, 2.124, 11.034], [3.678, 6.371, 8.653], [3.678, 2.124, 8.653], [0.0, 4.247, 8.653], [1.226, 2.124, 7.106], [4.904, 4.247, 7.106], [1.226, 6.371, 7.106]]}}], "notes_on_the_results": {"notes": ["in the slab's own method the sheet's conduction edge lies at +0.06 eV from the Fermi level, so with 0.1 eV of smearing electrons enter that band and hold the Fermi level there; the electron barrier uses HSE06's edge with its spin–orbit shift, which lies at +0.19 eV from that one"]}, "run_times": ["starting structure from the learned potential PET-MAD, 2 runs (30 to 36 atoms): 17 to 22 s each on 16 vCPUs (AMD EPYC, Intel Xeon).", "r²SCAN+rVV10 relaxation in our DFT code, 2 runs (30 to 36 atoms): 70 to 108 s each on 16 vCPUs (AMD EPYC).", "r²SCAN+rVV10 single point in our DFT code, 2 runs (30 to 36 atoms): 81 to 93 s each on 16 vCPUs (AMD EPYC).", "r²SCAN+rVV10 single points on the whole and its two parts in our DFT code, 2 runs (30 to 36 atoms): 52 to 54 s each on 16 vCPUs (AMD EPYC).", "single point in r²SCAN+rVV10, in our DFT code, 2 runs (18 to 24 atoms): 35 to 46 s each on 8 vCPUs (AMD EPYC)."]}